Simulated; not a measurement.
{"formula": "Lu(TeO3)F", "space_group": "P2_1/m", "property": "effective masses", "method": {"name": "r²SCAN without spin–orbit coupling or phonons, as the bare bands' conductivity masses, averaged over each edge's carriers at 300 K", "program": "The DFT code and BoltzTraP2 26.3.1", "known_error": "In our tests against HSE06 with spin–orbit coupling, r²SCAN's mean masses were 8% off for the electrons of 12 semiconductors and 13% off for the holes of nine, which were mostly too light."}, "notes": ["A carrier's mass is the harmonic mean over directions.", "The distance to the next band is the least at one k-point, among the states within 0.1 eV of the edge.", "r²SCAN puts lutetium's filled 4f level too high, so it may form the valence top here or mix into it, where a real crystal's doesn't.", "Coordinates of k are in the reciprocal axes of the conventional cell.", "The remaining notes are on the crystal's structure and ground state.", "The gap in r²SCAN is typically 20 to 30% too narrow, by our tests."], "values": {"electron_mass_mₑ": 1.5, "electron_masses_by_direction_mₑ": {"along b": 1.0, "at 24° from [101]": 1.2, "along [10−1]": 4.6}, "electron_density_of_states_mass_mₑ": 1.8, "effective_density_of_conduction_states_at_300_K_per_cm3": 5.9e+19, "conduction_bottom_at": "zone-boundary point k = (0.5, 0, −0.5)", "distance_to_the_next_conduction_band_eV": 1.54, "hole_mass_mₑ": 2.1, "hole_masses_by_direction_mₑ": {"at 3° from the normal to the bc plane": 0.93, "at 3° from c": 3.0, "along b": 20}, "hole_density_of_states_mass_mₑ": 6.3, "effective_density_of_valence_states_at_300_K_per_cm3": 4e+20, "valence_top_at": "zone-boundary point k = (0.5, 0.5, 0)", "distance_to_the_next_valence_band_eV": 0.0}, "structure": {"cell": {"a": 4.324, "b": 6.961, "c": 6.717, "beta": 92.51}, "sites": [["Lu", "2e", 0.0379, 0.25, 0.1181], ["Te", "2e", 0.7915, 0.25, 0.6449], ["O", "2e", 0.0777, 0.25, 0.4495], ["O", "4f", 0.038, 0.5666, 0.1767], ["F", "2e", 0.5353, 0.25, 0.1192]], "relaxed_in": "r²SCAN", "starting_structure": "a calculated one, made by putting other elements into a structure from the Materials Project or the Crystallography Open Database and relaxing it with the learned potential PET-OMat"}, "ground_state": {"method": "r²SCAN", "program": "dft", "energy_above_hull_meV_per_atom": 18, "magnetic_order": "none"}, "notes_on_the_results": {"notes": ["Two bands meet at the valence top, to within 5 meV."]}, "run_times": {"this_property": ["r²SCAN single point with band energies, 2 runs (12 atoms, 48 k-points): 9 s (bands at 1 k-point) and 21 s (bands at 80 k-points) on 4 vCPUs (Intel Xeon).", "r²SCAN single point with band energies, 4 runs (12 atoms, 48 k-points): from 6 s (bands at 288 k-points) to 7 s (bands at 320 k-points) on 16 vCPUs (AMD EPYC), summing to 25 s.", "BoltzTraP2, band interpolation and Boltzmann transport (12 atoms, 4 bands, 589 irreducible k-points): 5 s on 4 vCPUs (Intel Xeon).", "Together these used 9.0 vCPU-minutes."]}}